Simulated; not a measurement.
{"formula": "PdGa3Sn", "space_group": "P2_1/m", "property": "electric field gradients and quadrupole couplings", "method": {"name": "r²SCAN", "program": "our DFT code", "known_error": "In our tests on 74 crystals, 83 quadrupole couplings of various elements lay typically 10% from the measured ones, and within 25% four times in five, though small ones can be far off."}, "notes": ["The gradients are for atoms at rest. Vzz is the tensor's principal value of largest size. A coupling is the size of eQVzz/h, for the isotope's tabulated quadrupole moment Q (Stone, IAEA, INDC(NDS)-0833, 2021). A site's number counts its element's sites in the structure's order.", "Spin–orbit coupling is left out, which can move the gradients at and beside Sn. In our tests it moved some heavy elements' by next to nothing, and Bi's in Bi₂Se₃ by over half.", "The gradient at Pd is what is left of large parts that cancel. In our repeats of gradients over 0.3 × 10²¹ V/m² that passed our other checks, our DFT code's and VASP's sizes differed by over a quarter at 3 of 36 sites of Pd and 12 of 55 of Pt.", "The remaining notes are on the crystal's structure and ground state.", "r²SCAN puts grey tin, the reference for Sn, about 0.1 eV per atom too far below white tin, the metal (against the real difference in Mehl et al., arXiv:2010.07168). So a metal's formation energy can be about 0.1 eV too high for each Sn atom, as our fit to measured intermetallics also finds, with a wide scatter. That changes its energy above the hull only where elemental Sn is a competing phase."], "caution": "Some of these results are doubtful; see the notes after them.", "values": {"sites": {"Pd": {"Vzz_1e21_V_per_m2": -2.8, "asymmetry": 0.32, "isotope": "105Pd", "quadrupole_coupling_size_MHz": 44.8, "highest_NQR_line_MHz": 13.2}, "Ga1": {"Vzz_1e21_V_per_m2": 1.67, "asymmetry": 0.81, "Vzz_axis": "towards a neighbouring Ga", "isotope": "69Ga", "quadrupole_coupling_size_MHz": 6.91, "highest_NQR_line_MHz": 3.81}, "Ga2": {"Vzz_1e21_V_per_m2": 4.2, "asymmetry": 0.35, "Vzz_axis": "at 82° to its shortest bond (to Pd)", "isotope": "69Ga", "quadrupole_coupling_size_MHz": 17.4, "highest_NQR_line_MHz": 8.86}, "Ga3": {"Vzz_1e21_V_per_m2": -11.1, "asymmetry": 0.27, "Vzz_axis": "towards a neighbouring Ga", "isotope": "69Ga", "quadrupole_coupling_size_MHz": 45.9, "highest_NQR_line_MHz": 23.2}, "Sn": {"Vzz_1e21_V_per_m2": 7.42, "asymmetry": 0.37}}}, "structure": {"cell": {"a": 6.345, "b": 3.944, "c": 8.004, "beta": 111.85}, "sites": [["Pd", "2e", 0.0043, 0.25, 0.2513], ["Ga", "2e", 0.1442, 0.25, 0.9822], ["Ga", "2e", 0.1581, 0.25, 0.6043], ["Ga", "2e", 0.5788, 0.25, 0.1513], ["Sn", "2e", 0.6447, 0.25, 0.6504]], "relaxed_in": "r²SCAN", "starting_structure": "a calculated one from the Alexandria database"}, "ground_state": {"method": "r²SCAN", "program": "our DFT code", "energy_above_hull_meV_per_atom": 99, "magnetic_order": "none"}, "notes_on_the_results": {"notes": ["By Löwdin's projections, Ga1's p orbital along the axis of Vzz holds 0.67 electrons, and the two across it 0.70 each on average; Ga2's p orbital along the axis of Vzz holds 0.61 electrons, and the two across it 0.69 each on average; Ga3's p orbital along the axis of Vzz holds 0.77 electrons, and the two across it 0.56 each on average. These counts move charge from anions to cations, so they compare only between sites with like neighbours, and to about 0.03 electron. In our tests such counts followed large changes of a gradient, but not always those of about 10%.", "At Pd and Sn, a coarser mesh of k-points may change the gradient by up to a quarter, or by 0.04 × 10²¹ V/m² where it is small.", "Where the asymmetry is near 1, Vzz's sign and axis say little."]}, "run_times": {"this_property": ["Our DFT code, r²SCAN single point with electric field gradients, 2 runs (10 atoms): 28 s (1,008 k-points) and 43 s (2,100 k-points) on 16 vCPUs.", "Our DFT code, r²SCAN single point (10 atoms, 480 k-points): 20 s on 16 vCPUs (AMD EPYC).", "Together these used 24 vCPU-minutes."]}}